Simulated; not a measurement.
{"formula": "ScZr4Cu", "space_group": "P4/mmm", "property": "Bader charges", "method": {"name": "r²SCAN, with Bader's analysis of an all-electron density by linearised augmented plane waves (LAPW), on the structure that was relaxed by PAW", "program": "The DFT code, after a first analysis in the DFT code", "known_error": "LAPW is used since a first analysis by PAW showed a very flat density between the atoms. There a small change of the density can create, remove or multiply the electrons outside the atoms, and the DFT code warns that even a small error or strain can change an atom's charge by over 1 e. We give no figure for LAPW's own error, and these values are for one functional, one volume and one k-mesh, and for its default basis. A larger basis can still change or remove a faint maximum."}, "notes": ["Sites are numbered by element in the order of the structure's list, and are given only where an element's atoms differ by 0.05 e or more.", "A Bader charge is not an oxidation state: in a salt it's usually smaller, and in an alloy it also counts how the atoms share the space.", "Our own script averages the atoms' charges, and gives any maximum of the density on a bond between two like atoms of a non-metal or metalloid to those atoms.", "Electrons between the atoms, as in an electride, count as an atom's unless the density has a maximum there."], "caution": "The crystal's structure or ground state is in some doubt; see the notes after the results.", "values": {"mean_charges_e": {"Sc": 0.97, "Zr": 0.14, "Cu": -1.3}, "charges_of_unlike_sites_e": {"Zr1": 0.66, "Zr2": -0.38}, "mean_basin_volumes_Å3": {"Sc": 16.0, "Zr": 23.1, "Cu": 19.8}, "electrons_outside_the_atoms_per_formula_unit": 0.24}, "structure": {"cell": {"a": 3.209, "c": 12.583}, "sites": [["Sc", "1a", 0, 0, 0], ["Zr", "2g", 0, 0, 0.364], ["Zr", "2h", 0.5, 0.5, 0.1901], ["Cu", "1d", 0.5, 0.5, 0.5]], "relaxed_in": "r²SCAN", "starting_structure": "a calculated one from the Alexandria database"}, "ground_state": {"method": "r²SCAN", "program": "dft", "energy_above_hull_meV_per_atom": 67, "magnetic_order": "antiferromagnetic", "kind_of_order_is_decided_in_this_method": false}, "notes_on_the_results": {"notes": ["The density has maxima away from the nuclei, whose 0.24 electrons per formula unit belong to no atom.", "Those maxima are faint: on the way to a nearby nucleus the density falls by at most 0.18%. The charges of a formula unit's atoms add up to the electrons outside the atoms, and so depend on them too.", "No other run in this record confirms LAPW's figures.", "The LAPW run was spin-polarised, and its cell of 12 atoms ended with an absolute magnetisation of 2.41 μB, for the first analysis's 2.37.", "The remaining notes are on the crystal's structure and ground state.", "The magnetic order is undecided, since the lowest states are too close to rank with confidence. DFT often gives a metal weak moments that the real one lacks, so this one's may not be real."]}, "run_times": {"this_property": ["r²SCAN single point with Bader charges (12 atoms, 338 k-points, spin-polarised): 45 s on 16 vCPUs (AMD EPYC).", "r²SCAN all-electron LAPW single point with Bader charges (12 atoms, 338 k-points, spin-polarised): 19 min on 4 vCPUs (Intel Xeon).", "Together these used 88 vCPU-minutes."]}}